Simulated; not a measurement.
{"formula": "Sr4Ti4O11", "space_group": "Amm2", "property": "phonon spectrum", "method": {"name": "harmonic phonons by finite displacements in r²SCAN+U", "program": "Our DFT code for the forces and phonopy 4.13 for the interpolation, with our own scripts for the force constants and sums", "known_error": "In our tests of r²SCAN, 11 of 136 crystals with a measured structure had an imaginary mode, and in 7 crystals whose lowest mode was at 20i to 73i cm⁻¹, VASP's lay within 9 cm⁻¹ of it."}, "notes": ["The force constants are from frozen waves at 8 distinct wavevectors, on a superlattice that is at least 11 Å across.", "Its magnetic state has less symmetry than its space group, as has any distortion that comes with it, which can split modes, and where it makes two kinds of one named point, the softer is listed.", "The electrons are smeared by 0.15 eV, which weakens any anomaly that comes from the Fermi surface.", "The zone's boundary is listed only where a wave doubles the cell.", "r²SCAN can invent an imaginary mode in a magnetic metal: in our test it gave a stable ferromagnet (hcp Co) a large one, in two programs.", "The k-points can move a metal's low modes far: in our tests a denser mesh raised one by half in one metal, and made a large imaginary one real in another.", "The spectrum is that of this magnetic state, and weak moments that the real metal lacks could hide an instability.", "The dispersion's lines are in the reciprocal axes of the conventional cell, and run from Γ up to the wave that doubles the primitive cell. A point with * is interpolated, which is least sure for the lowest branches, and can make a real mode imaginary. The moments make some equivalent directions unlike. Each line is only one of those, and its indices don't say which.", "A negative frequency is an imaginary one.", "Wavevectors q are in the reciprocal axes of the conventional cell.", "The remaining notes are on the crystal's structure and ground state.", "r²SCAN+U can choose the wrong magnetic order, or give one to a crystal that really has none."], "caution": "Some of these results are doubtful; see the notes after them.", "structure": {"cell": {"a": 7.809, "b": 7.869, "c": 7.831}, "sites": [["Sr", "4d", 0, 0.2483, 0], ["Sr", "4e", 0.5, 0.2492, 0.0011], ["Ti", "4c", 0.2419, 0, 0.749], ["Ti", "4c", 0.2541, 0, 0.2515], ["O", "2a", 0, 0, 0.2663], ["O", "2a", 0, 0, 0.729], ["O", "2b", 0.5, 0, 0.2314], ["O", "4c", 0.2418, 0, 0.9965], ["O", "4c", 0.2762, 0, 0.5035], ["O", "8f", 0.2579, 0.2471, 0.7509]], "relaxed_in": "r²SCAN+U (U = 1.4 eV on Ti)", "starting_structure": "a calculated one from the Open Quantum Materials Database"}, "values": {"has_imaginary_modes": true, "most_imaginary_frequency_cm-1": -316, "most_imaginary_at": "q = (1/2, 1/2, 1/2)", "highest_frequency_cm-1": 736, "optical_frequencies_at_gamma_cm-1": [39, 63, 79, 83, 96, 103, 113, 116, 120, 133, 134, 138, 139, 144, 152, 153, 160, 163, 193, 217, 219, 237, 245, 246, 253, 263, 269, 273, 276, 284, 288, 301, 302, 384, 386, 399, 408, 412, 448, 450, 451, 469, 495, 501, 515, 518, 518, 520, 543, 545, 546, 587, 674, 736], "frequencies_at_zone_boundary_cm-1": {"q = (1/2, 1/2, 1/2)": [-316, 88, 96, 97, 99, 105, 106, 107, 107, 113, 113, 119, 120, 153, 162, 171, 171, 177, 186, 190, 192, 199, 211, 219, 254, 263, 263, 276, 297, 304, 312, 314, 319, 336, 338, 341, 348, 357, 368, 377, 386, 387, 426, 435, 435, 445, 479, 496, 499, 510, 532, 536, 555, 588, 591, 594, 671], "q = (0, 1/2, 1/2)": [-212, 85, 88, 90, 94, 105, 110, 112, 117, 118, 119, 125, 130, 156, 159, 162, 172, 176, 182, 187, 190, 197, 198, 236, 248, 260, 267, 271, 272, 274, 275, 304, 305, 309, 310, 329, 341, 342, 368, 391, 402, 410, 414, 438, 457, 462, 487, 503, 509, 512, 520, 526, 554, 577, 578, 624, 675], "q = (1/2, 0, 0)": [56, 67, 71, 77, 87, 92, 110, 111, 115, 119, 123, 127, 129, 130, 133, 134, 162, 163, 169, 170, 177, 191, 196, 225, 229, 241, 243, 246, 250, 251, 277, 281, 285, 319, 346, 348, 363, 363, 372, 414, 417, 422, 445, 446, 455, 464, 488, 512, 515, 517, 532, 532, 532, 535, 609, 708, 726], "q = (0, 0, 1)": [67, 77, 93, 94, 94, 109, 113, 114, 115, 117, 123, 124, 143, 146, 160, 164, 167, 168, 182, 187, 221, 233, 250, 254, 258, 272, 273, 275, 278, 282, 283, 285, 300, 302, 315, 324, 338, 352, 395, 401, 433, 448, 452, 479, 494, 494, 496, 496, 500, 525, 543, 548, 578, 580, 620, 635, 682], "q = (1/2, 0, 1)": [91, 95, 96, 101, 102, 109, 115, 117, 117, 123, 125, 127, 150, 159, 172, 174, 179, 182, 182, 205, 205, 208, 210, 248, 258, 263, 278, 282, 287, 288, 316, 319, 321, 333, 338, 339, 343, 351, 368, 372, 376, 406, 449, 452, 481, 488, 491, 504, 518, 522, 530, 535, 584, 587, 621, 647, 676]}, "dispersion_cm-1": {"(ζ, 0, 0)": {"ζ = 0": [0, 0, 0, 39, 63, 79, 83, 96, 103, 113, 116, 120, 133, 134, 138, 139, 144, 152, 153, 160, 163, 193, 217, 219, 237, 245, 247, 253, 263, 269, 273, 276, 284, 288, 301, 302, 384, 386, 399, 408, 412, 448, 450, 451, 469, 495, 501, 515, 518, 518, 520, 543, 545, 546, 587, 674, 736], "ζ = 1/24*": [-6, 7, 15, 41, 63, 79, 83, 96, 103, 113, 116, 120, 134, 134, 138, 139, 144, 151, 154, 161, 162, 194, 217, 220, 237, 245, 246, 253, 263, 269, 274, 276, 282, 286, 303, 304, 384, 385, 399, 408, 412, 448, 450, 451, 469, 495, 501, 515, 517, 518, 520, 543, 545, 546, 588, 674, 736], "ζ = 1/4*": [38, 41, 68, 70, 76, 84, 96, 100, 104, 113, 120, 121, 130, 134, 135, 143, 147, 152, 159, 163, 168, 213, 220, 225, 228, 233, 241, 249, 257, 262, 262, 274, 281, 302, 329, 329, 375, 377, 383, 411, 414, 448, 449, 451, 467, 471, 491, 504, 516, 523, 523, 538, 540, 542, 600, 691, 731], "ζ = 1/2": [56, 67, 71, 77, 87, 92, 110, 111, 115, 119, 123, 127, 129, 130, 133, 134, 162, 163, 169, 170, 177, 191, 196, 225, 229, 241, 243, 246, 250, 251, 277, 281, 285, 319, 346, 348, 363, 363, 372, 414, 417, 422, 445, 446, 455, 464, 488, 512, 515, 517, 532, 532, 532, 535, 609, 708, 726]}, "(0, ζ, 0)": {"ζ = 0": [0, 0, 0, 39, 63, 79, 83, 96, 103, 113, 116, 120, 133, 134, 138, 139, 144, 152, 153, 160, 163, 193, 217, 219, 237, 245, 247, 253, 263, 269, 273, 276, 284, 288, 301, 302, 384, 386, 399, 408, 412, 448, 450, 451, 469, 495, 501, 515, 518, 518, 520, 543, 545, 546, 587, 674, 736], "ζ = 1/2*": [69, 74, 84, 87, 96, 105, 110, 115, 117, 121, 124, 125, 132, 134, 151, 164, 175, 181, 181, 185, 197, 207, 235, 238, 243, 253, 265, 269, 270, 278, 278, 288, 293, 303, 315, 319, 372, 378, 383, 387, 387, 403, 441, 453, 491, 498, 499, 504, 510, 528, 533, 546, 575, 587, 600, 650, 697], "ζ = 1": [67, 77, 93, 94, 94, 109, 113, 114, 115, 117, 123, 124, 143, 146, 160, 164, 167, 168, 182, 187, 221, 233, 250, 254, 258, 272, 273, 275, 278, 282, 283, 285, 300, 302, 315, 324, 338, 352, 395, 401, 433, 448, 452, 479, 494, 494, 496, 496, 500, 525, 543, 548, 578, 580, 620, 635, 682]}, "(0, 0, ζ)": {"ζ = 0": [0, 0, 0, 39, 63, 79, 83, 96, 103, 113, 116, 120, 133, 134, 138, 139, 144, 152, 153, 160, 163, 193, 217, 219, 237, 245, 247, 253, 263, 269, 273, 276, 284, 288, 301, 302, 384, 386, 399, 408, 412, 448, 450, 451, 469, 495, 501, 515, 518, 518, 520, 543, 545, 546, 587, 674, 736], "ζ = 5/12*": [-111, 20, 64, 69, 96, 96, 100, 109, 113, 115, 118, 124, 126, 127, 139, 146, 147, 151, 163, 170, 184, 186, 208, 218, 244, 249, 260, 263, 272, 279, 281, 289, 301, 301, 318, 332, 352, 365, 374, 377, 388, 406, 430, 445, 451, 471, 501, 502, 504, 509, 513, 522, 544, 580, 595, 598, 714], "ζ = 1/2*": [-105, 14, 61, 73, 96, 99, 101, 111, 116, 117, 120, 124, 125, 127, 141, 144, 148, 169, 178, 180, 182, 182, 218, 231, 244, 253, 257, 266, 272, 277, 282, 292, 294, 304, 312, 321, 367, 370, 380, 382, 383, 401, 433, 445, 452, 468, 496, 502, 503, 505, 511, 524, 549, 582, 584, 605, 706], "ζ = 1": [67, 77, 93, 94, 94, 109, 113, 114, 115, 117, 123, 124, 143, 146, 160, 164, 167, 168, 182, 187, 221, 233, 250, 254, 258, 272, 273, 275, 278, 282, 283, 285, 300, 302, 315, 324, 338, 352, 395, 401, 433, 448, 452, 479, 494, 494, 496, 496, 500, 525, 543, 548, 578, 580, 620, 635, 682]}}, "density_of_states": {"bin_width_cm-1": 40, "percent_of_modes": [0, 2, 15, 10, 9, 7, 9, 7, 6, 7, 4, 5, 8, 4, 3, 2, 1, 1, 0], "percent_imaginary": 1.4}, "mean_frequency_cm-1": null, "zero_point_energy_meV_per_atom": null, "vibrational_entropy_J_per_K_mol_atoms": null, "isochoric_heat_capacity_J_per_K_mol_atoms": null}, "ground_state": {"method": "r²SCAN+U", "program": "our DFT code", "energy_above_hull_meV_per_atom": 45, "magnetic_order": "ferromagnetic", "kind_of_order_is_decided_in_this_method": false}, "notes_on_the_results": {"notes": ["The imaginary modes weren't calculated again with more k-points, although too few can make one where the bands are steep.", "There are imaginary modes at 4 of the 8 wavevectors that were calculated. The lowest calculated mode is 316i cm⁻¹ at q = (1/2, 1/2, 1/2). It has 65% of its kinetic energy on O and 35% on Ti. O moves furthest. So the crystal, as calculated, would distort at 0 K.", "The sums over the modes don't count as values, since they need every mode to be real. With every imaginary mode, which is 1.4% of all, taken as a real one of the same size, the sums over the zone give a mean frequency of 299 cm⁻¹, a zero-point energy of 55.6 meV per atom, and at 298 K an entropy of 22.8 and a heat capacity of 20.5 J/(K·mol of atoms).", "It's calculated as a metal, without LO–TO splitting, so if the real crystal has a gap, the top of each band of modes may be too low.", "The forces are those of its calculated ferromagnetic order at 0 K.", "The remaining notes are on the crystal's structure and ground state.", "The crystal's relaxation began in space group Pm with 19 atoms in the primitive cell, and ended within 0.03 Å of the higher symmetry of space group Amm2.", "The lowest calculated mixture of competing phases rests on the fitted energy of Ti, with which that metal's compounds are usually off by 0.1 eV for each of its atoms, and seldom by over 0.3. Alloys and other metal-rich compounds of Ti are left out in r²SCAN+U, and one of them might lower the mixture.", "The magnetic order is undecided, since the lowest states are too close to rank with confidence.", "The gap depends on the order: in r²SCAN+U and on the same k-points, another state, with opposed spins and no net moment, has a gap of 0.30 eV.", "The crystal comes out as a metal with its U, which suits insulators: a U favours moments, and an order of charges or orbitals that would open a gap can be missed."]}, "run_times": {"this_property": ["Our DFT code, r²SCAN+U single point, 277 runs (spin-polarised): from 36 s (19 atoms, 192 k-points) to 4.1 min (38 atoms, 96 k-points) on 16 vCPUs (AMD EPYC), summing to 9.5 h.", "phonopy, phonon spectrum and thermal properties from given force constants (19 atoms): 2 s on 4 vCPUs (AMD EPYC).", "phonopy, phonon density of states from given force constants (19 atoms): 2 s on 4 vCPUs (AMD EPYC).", "phonopy, phonon dispersion from given force constants (19 atoms): 1 s on 4 vCPUs (AMD EPYC).", "Together these used 152 vCPU-hours."]}}